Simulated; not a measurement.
{"property": "binding energies and charge levels of a defect pair", "host": "β-Ga₂O₃", "formula": "Ga2O3", "space_group": "C2/m", "defect": "Sn on a site of Ga next to Sn on a site of Ga", "symbol": "Sn_Ga–Sn_Ga", "method": "The defects' values and the gaps are calculated by DFT, and not measured. The main ones are the hybrid HSE06's, with PBE0's and r²SCAN's beside them where those were obtained. The program is the DFT code, a plane-wave PAW code, at 420 eV, with one mean-value k-point in each supercell. In every functional the cell is held at r²SCAN's lattice, and the host's sites and the distances between them are r²SCAN's. At each charge r²SCAN relaxed many starts in the small cell (sites, bonds made or broken, spins and random moves), and the best of those in the main cell. HSE06 then relaxed the best few at the charges that might be stable, with further starts where a carrier might settle on one atom. PBE0, whose gap is wider, relaxed HSE06's lowest states again. Charged cells have Kumagai and Oba's correction (Phys. Rev. B 89, 195205), by our own code, with the static permittivity. Band edges are the perfect crystal's in the same functional, a hybrid's from a coarse mesh plus r²SCAN's change to a fine one, and they aren't shifted to the measured gap. As a check of the size, r²SCAN's lowest structures were relaxed again in the large cell. There is no spin–orbit coupling, dispersion term or vibrational energy. Each run's spin is collinear and fixed. Open shells with no net spin were tried only on dangling bonds in a covalent crystal, or where some moments had turned over by themselves. Holes on separate anions were mostly tried only with parallel spins, so their net spin is undecided.", "known_error": "Against 60 measured levels of pairs, most of them in Si and none a deep one in an oxide, this method's HSE06 missed by 0.09 eV on average and by at most 0.42, so close levels or spins may be in the wrong order, and 14 of the 60 came out metastable or at or beyond a band's edge. Against 18 measured binding energies HSE06 missed by 0.21 eV on average and by at most 0.74, nearly always binding too strongly. Other functionals' values weren't checked against measurements. Levels in wide-gap oxides and nitrides are probably less sure, since they move with the share of exact exchange. The large cell moved about 95% of r²SCAN's levels and bindings by 0.09 eV or less, though it tends to move a layered host's further. Searching 61 defects again, with three times the random moves, found a lower state in HSE06 for 5 of them, by 0.2 to 0.5 eV, and at 7 of 183 stable charges.", "definitions": "The two parts are nearest neighbours of their kinds of site, and an interstitial lies beside its partner or on an atom beside it. A binding energy is the separate parts' energy less the pair's, so it's positive where they attract. At a fixed charge the parts share it in the cheapest way that their counted states allow, which may leave a hole (h⁺) or an electron (e⁻) to the crystal. At a given Fermi level each has its own stable charge, and electrons come and go at that level. A neutral defect is the lowest of its neutral state and its charged ones with their carriers given to the crystal, at the band's edge or self-trapped. Each charge has the lowest sites, shape and spin that were found for it, so a level may join states on unlike sites. Levels are thermodynamic. Stable charges, structures and unlabelled values are HSE06's. A level at or just beyond an edge is of a localised state, and may lie inside the real gap, above all where HSE06's is too narrow. Another functional's values are for the same charges, from its own valence band, and may lie outside its own gap. They're left out where no such state was obtained in it, or its lowest isn't counted. A state isn't counted if a carrier has over 30% of its weight spread on the far half of the atoms, so shallow, hydrogen-like levels are missing, and such a donor or acceptor shows as charged across the gap. Nor is one in which the host breaks down at an extreme charge, by joining its anions with more holes than the parts bring or by further atoms leaving their sites, though most that have a milder charge's shape do count, as do most pairs with v_O at +2. Such states weren't searched in full. A state's energy is its cell's less the perfect cell's, with its electrons exchanged at the valence band's top and no reservoir for its atoms. Its nearest atoms are in Å from its middle. An atom's moment is the spin in its share of the cell, which can be a neighbour's dangling bond's. A small v is a vacancy.", "band_gap_eV": {"HSE06": 4.18, "PBE0": 4.9, "r2SCAN": 3.03}, "binding_energies": {"at_fixed_charge": [{"reaction": "Sn_Ga(+1) + Sn_Ga(+1) → Sn_Ga–Sn_Ga(+2)", "binding_eV": {"HSE06": -0.49, "PBE0": -0.49, "r2SCAN": -0.48, "r2SCAN_in_the_large_cell": -0.45}}], "by_fermi_level_in_HSE06": [{"fermi_level": "the host's own trapped hole's", "reaction": "Sn_Ga(+1) + Sn_Ga(+1) → Sn_Ga–Sn_Ga(+2)", "binding_eV": {"HSE06": -0.49}}, {"fermi_level": "mid-gap", "reaction": "Sn_Ga(+1) + Sn_Ga(+1) → Sn_Ga–Sn_Ga(+2)", "binding_eV": {"HSE06": -0.49}}, {"fermi_level": "the conduction band's bottom", "reaction": "Sn_Ga(+1) + Sn_Ga(+1) → Sn_Ga–Sn_Ga(+2)", "binding_eV": {"HSE06": -0.49}}], "between_neutral_defects_in_HSE06": {"binding_eV": {"HSE06": -0.49}, "with_their_carriers_in_the_crystal": ["Sn_Ga–Sn_Ga(+2)", "Sn_Ga(+1)"]}}, "stable_charges_in_HSE06": [2], "charge_transition_levels": [], "parts_alone": {"Sn_Ga": {"stable_charges_in_HSE06": [1], "charge_transition_levels": []}}, "states": [{"method": "HSE06", "charge": 2, "stable_for_fermi_levels_eV": [0.0, 4.18], "net_spin_μB": 0, "structure": "One Sn lies on a 6-fold site of Ga, with 6 O at 2.00 to 2.12 Å. One Sn lies on a 6-fold site of Ga, with 6 O at 2.00 to 2.12 Å. Those two atoms are 3.21 Å apart.", "energy_eV": {"HSE06": -4493.001}, "of_which_Kumagai_Oba_correction_eV": 0.923, "nearest_atoms": ["Sn -0.91 -0.78 -1.07", "Sn 0.91 0.78 1.07", "O -2.88 -0.76 -1.40", "O 2.88 0.76 1.40", "O 0.52 2.35 2.24", "O -0.52 -2.35 -2.25", "O 0.54 -0.82 2.23", "O -0.54 0.83 -2.23", "O -1.02 -2.28 0.39", "O 1.02 2.28 -0.39", "O -1.07 0.76 0.39", "O 1.07 -0.76 -0.39"]}], "search": {"charges_tried": [-2, -1, 0, 1, 2], "r2SCAN_relaxations_in_the_small_cell": 299, "r2SCAN_relaxations_in_the_main_cell": 25, "HSE06_relaxations": 3}, "host_crystal": {"lattice": "relaxed in r²SCAN", "primitive_cell_Å": ["0.0000 3.0389 0.0000", "-1.3883 0.0000 5.6397", "6.1273 -1.5195 0.0024"], "atoms_Å": ["Ga 0.7000 0.0000 1.6630", "Ga 4.0390 1.5195 3.9792", "Ga 3.9246 0.0000 1.0480", "Ga 0.8144 1.5195 4.5941", "O 1.1667 0.0000 3.4363", "O 3.5723 1.5195 2.2059", "O 2.0360 0.0000 0.3591", "O 2.7030 1.5195 5.2830", "O 5.0319 0.0000 4.2674", "O -0.2929 1.5195 1.3748"], "static_permittivity_in_r2SCAN_xx_yy_zz": [10.2, 10.4, 12.2], "supercells": {"small": {"atoms": 80, "nearest_image_Å": 9.5}, "main": {"atoms": 170, "nearest_image_Å": 12.6, "matrix": [[-2, -2, -1], [-4, 1, 0], [1, -1, -2]], "k_point": [0.23, -0.188, -0.083]}, "large": {"atoms": 340, "nearest_image_Å": 16.3}}}, "notes_on_the_results": {"notes_with_values_in_HSE06_unless_they_name_another_method": ["In HSE06 the host traps a hole by itself, 0.24 eV from the band's edge, so a further one that a defect holds no more than 0.05 eV deeper isn't counted."]}, "run_times": ["search of many r²SCAN relaxations, four at a time, in the small cell, 7 runs (80 atoms): 649 to 1,466 s each on 16 vCPUs (AMD EPYC).", "r²SCAN relaxation, in the main cell, 26 runs: 52 to 320 s each on 8 vCPUs (AMD EPYC, Intel Xeon).", "HSE06 band edges, in the primitive cell (10 atoms): 16 s on 32 vCPUs (AMD EPYC).", "r²SCAN band edges, in the primitive cell, 2 runs (10 atoms): 4 to 44 s each on 32 vCPUs (AMD EPYC).", "HSE06 relaxation, in the main cell, 4 runs: 6 to 10 s each on one H100.", "r²SCAN relaxation, in the large cell: 58 s on 32 vCPUs (AMD EPYC).", "r²SCAN relaxation, in the large cell, 2 runs: 6 to 9 s each on one H100.", "PBE0 relaxation, in the main cell, 3 runs: 7 to 9 s each on one H100.", "PBE0 band edges, in the primitive cell (10 atoms): 13 s on 32 vCPUs (AMD EPYC)."]}